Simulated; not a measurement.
{"formula": "Cs2La2HfSe6", "space_group": "C2/m", "property": "Bader charges", "method": {"name": "r²SCAN+rVV10, with Bader's analysis of the density", "program": "our DFT code", "known_error": "In our tests on over 100 crystals, our DFT code's and VASP's mean charges of an element differed by 0.01 e in the median, and by about 0.3 e at most, in perchlorates, where our DFT code's match a calculation with all the electrons."}, "notes": ["A Bader charge is not an oxidation state: in a salt it's usually smaller, and in an alloy it also counts how the atoms share the space.", "Our own script averages the atoms' charges, and gives any maximum of the density on a bond between two like atoms of a non-metal or metalloid to those atoms.", "The values leave out spin–orbit coupling.", "The remaining notes are on the crystal's structure and ground state.", "The gap in r²SCAN+rVV10 is typically 20 to 30% too narrow, by our tests.", "With spin–orbit coupling a gap in r²SCAN+rVV10 is usually too narrow, so it needn't be nearer the real one than the gap without."], "values": {"mean_charges_e": {"Cs": 0.8, "La": 1.84, "Hf": 2.14, "Se": -1.24}, "mean_basin_volumes_Å3": {"Cs": 39.1, "La": 22.2, "Hf": 13.6, "Se": 39.0}}, "structure": {"cell": {"a": 7.378, "b": 12.624, "c": 8.801, "beta": 106.96}, "sites": [["Cs", "4g", 0, 0.1737, 0], ["La", "4h", 0, 0.3335, 0.5], ["Hf", "2c", 0, 0, 0.5], ["Se", "4i", 0.2361, 0, 0.3159], ["Se", "8j", 0.217, 0.1512, 0.6854]], "relaxed_in": "r²SCAN+rVV10", "starting_structure": "a calculated one from the Alexandria database"}, "ground_state": {"method": "r²SCAN+rVV10", "program": "our DFT code", "energy_above_hull_meV_per_atom": 39, "magnetic_order": "none"}, "notes_on_the_results": {"notes": ["The basins leave out 6% of the cell, where the density is under 0.001 electrons per bohr³."]}, "run_times": {"this_property": ["Our DFT code, r²SCAN+rVV10 single point with Bader charges (11 atoms, 100 k-points): 20 s on 16 vCPUs (Intel Xeon)."]}}